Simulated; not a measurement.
{"formula": "Si3N4", "space_group": "P31c", "property": "a dopant's or impurity's charge states, levels and formation energy", "of": {"defect": "interstitial Na"}, "series": ["Guests between the atoms in Si3N4 (P31c)", "Na between the atoms in different crystals"], "results": {"r²SCAN": {"method": {"name": "r²SCAN supercell at one k-point, searched from several starting structures in PBEsol, corrected for its size, and set against HSE06's band edges, with the energies of the states that are stable or nearly so from a larger supercell of 168 atoms", "program": "VASP 6.6.1 for the supercells and the alignment of the band edges, and our DFT code for the host's permittivities, gap in HSE06 and competing phases, with our own scripts for the search, the relaxations and the size correction", "known_error": "As it's run here, against 10 measured levels of interstitials (all in Si or Ge), this method was 0.08 eV off on average, or 7% of the gap (18% at worst), where guessing mid-gap is 27% off. Any that it didn't find in the gap (2) count as at its edge. That passed our mark. The tests of the method as it's run here weren't blind: the calculation, and our rules for which values count, were refined after results on those cases had been seen, though nothing was fitted to them. Formation energies were checked only for 8 interstitial 3d metals in Si, and were 0.43 eV (16%) from measured ones on average, and mostly too low.", "formation_energies": "They are VASP's, all raised by 0.03 eV, which is our DFT code's difference from it on single points at a charge of +1, each with its own elements. That is because VASP's PAW files here are lighter."}, "values": {"host_band_gap_in_HSE06_eV": 6.13, "stable_charges": [1], "further_charges_may_be_stable": true, "transition_levels": [], "formation_energy_with_fermi_level_at_valence_band_top_eV": {"+1": -2.79}, "formation_energy_with_fermi_level_in_mid_gap_eV": 0.28, "growth_for_these_energies": {"favours_the_defect": "most", "chemical_potentials_from_elements_at_0_K_eV": {"Na": -0.59}, "in_equilibrium_with": ["elemental Si", "solid NaSi₂N₃ from the Materials Project"]}}, "bader_charges": {"method": "Bader's partition of r²SCAN's density in our DFT code, on VASP's structures and spins, in units of e. They are usually much smaller than formal charges.", "doubt": "For this defect, or for many in silicon, our DFT code warned of the partition, or left some electrons in basins without a nucleus. So all these charges may be far off.", "by_the_cell's_charge": {"+1": {"guest": 0.86, "nearest_neighbours": [{"element": "Si", "count": 3, "mean_charge": 3.21, "in_the_perfect_crystal": 3.21}, {"element": "N", "count": 7, "mean_charge": -2.41, "in_the_perfect_crystal": -2.41}]}, "−1": {"guest": 0.85, "nearest_neighbours": [{"element": "Si", "count": 3, "mean_charge": 3.2, "in_the_perfect_crystal": 3.21}, {"element": "N", "count": 7, "mean_charge": -2.4, "in_the_perfect_crystal": -2.41}]}}}, "second_code": {"method": "Our DFT code repeated the stable states in r²SCAN as single points on VASP's structures and spins, with its own PAW files and its own energies of the elements. It then searched each for a lower electronic state, with the spin free and the atoms held. The structures, the band edges, any change in a larger supercell and any hydrogen-like estimate are taken from the first calculation, so those aren't checked.", "formation_energy_from_the_elements_in_mid_gap": {"VASP_eV": -0.34, "dft_eV": -0.31, "difference_as_percent": 8.7}, "search_by_charge": {"+1": "It found no state more than 0.05 eV lower.", "−1": "It found no state more than 0.05 eV lower."}}}, "HSE06": {"method": {"name": "HSE06 supercell at one k-point, with the atoms relaxed from where r²SCAN left them after a search in PBEsol, and corrected for its size, with r²SCAN's changes of energy in a larger supercell of 168 atoms", "program": "Our DFT code, after the semilocal runs in VASP 6.6.1, with our own scripts for the search, the relaxations and the size correction", "known_error": "As it's run here, against 9 measured levels of interstitials (all in Si or Ge), this method was 0.13 eV off on average, or 12% of the gap (28% at worst), where guessing mid-gap is 26% off. Any that it didn't find in the gap (2) count as at its edge. That missed our pass mark, since it lacked over a fifth of the levels. It gave no value for 1 more. The tests of the method as it's run here weren't blind: the calculation, and our rules for which values count, were refined after results on those cases had been seen, though nothing was fitted to them."}, "values": {"host_band_gap_eV": 6.13, "stable_charges": [1], "further_charges_may_be_stable": true, "transition_levels": []}}, "DD-RSH-CAM": {"method": {"name": "DD-RSH-CAM supercell at one k-point, with the atoms relaxed from where r²SCAN left them after a search in PBEsol, and corrected for its size, with r²SCAN's changes of energy in a larger supercell of 168 atoms", "program": "Our DFT code, after the semilocal runs in VASP 6.6.1, with our own scripts for the search, the relaxations and the size correction", "known_error": "As it's run here, against 9 measured levels of interstitials (all in Si or Ge), this method was 0.23 eV off on average, or 20% of the gap (54% at worst), and mostly too high, where guessing mid-gap is 26% off. Any that it didn't find in the gap (2) count as at its edge. That missed our pass mark, since it lacked over a fifth of the levels. It gave no value for 1 more. The tests of the method as it's run here weren't blind: the calculation, and our rules for which values count, were refined after results on those cases had been seen, though nothing was fitted to them."}, "values": {"host_band_gap_eV": 7.26, "stable_charges": [1], "further_charges_may_be_stable": true, "transition_levels": []}}}, "agreement": "The functionals r²SCAN, HSE06 and DD-RSH-CAM agree that this defect can turn positive (a donor level), and that it is stable at a charge of +1. A level counts here however deep it is, and needn't dope the crystal. Further charges may be stable in each. These results aren't independent: the hybrids start from r²SCAN's structures and spins, or from each other's, and try no other charge, and r²SCAN takes HSE06's band edges.", "formation_energy_from_the_elements_in_mid_gap": {"about": "The guest comes from its element at 0 K, and any atom that it replaces returns to its own, so no compound limits their chemical potentials. The Fermi level is in the middle of HSE06's gap, and each method has its own lowest charge there. The elements have r²SCAN's structures and magnetic orders in each method, but for weak moments and moves worth under 0.05 eV, and any change that r²SCAN found in a larger supercell is added in each. Unless it's noted otherwise, the r²SCAN and rev-vdW-DF2 values are VASP's, shifted by our DFT code's difference from it on single points in r²SCAN. The HSE06 value comes from the same code and supercells as its levels, with no dispersion forces. The rev-vdW-DF2 value comes from single points in VASP on r²SCAN's structures and spins, at each charge within 0.5 eV of the lowest in r²SCAN. HSE06's and rev-vdW-DF2's formation energies haven't been checked against measurements.", "r²SCAN": {"program": "VASP, shifted towards our DFT code", "charge": 1, "energy_eV": -0.31}, "HSE06": {"program": "our DFT code", "charge": 1, "energy_eV": -0.06, "by_charge_with_fermi_level_at_valence_band_top_eV": {"+1": -3.13}}, "rev-vdW-DF2": {"program": "VASP, shifted towards our DFT code", "charge": 1, "energy_eV": -0.17}, "agreement": {"on_the_sign": "too near zero to tell", "spread_eV": 0.25, "spread_as_percent_of_the_mean_size": 139}}, "explaining_quantities": {"about": "These are for the first supercell, and the charges that came out stable, except those whose energy is only an estimate. Each functional relaxes from the last one's structure, and stops once it's predicted to gain under 8 meV more (16 in r²SCAN, after its first step), so distances may be a few hundredths of an Å off its own minimum, or still the last one's. One k-point can split bonds that should be equal, by as much as 6% for a soft centre in a narrow gap, and so a splitting of that size doesn't show a real distortion. A guest's move off its site may be false too. Orbitals are Kohn–Sham ones at the supercell's one k-point, which misses the band edges, and count from that functional's own valence-band top with no correction for the cell's charge, so they aren't transition levels. The nearest atoms needn't all be bonded.", "host_band_edges_on_r²SCAN's_structure_with_the_mean_potentials_aligned": {"r²SCAN": {"valence_band_top_eV": 0.0, "conduction_band_bottom_eV": 5.33}, "HSE06": {"valence_band_top_eV": -0.71, "conduction_band_bottom_eV": 5.42}}, "host_static_permittivity_in_r²SCAN_principal_values": [7.6, 7.8, 7.8], "r²SCAN": {"moments_and_shares": "within VASP's atomic spheres", "by_charge": {"+1": {"no_atom_moved_in_this_functional": true, "nearest_atoms_Å": {"N": [2.35, 2.56, 2.56, 2.56, 2.64, 2.64, 2.64], "Si": [2.86, 2.86, 2.86]}, "largest_move_of_a_host_atom_Å": 0.06, "the_cell's_moment_μB": 0, "highest_filled_orbital": {"eV": -0.14, "percent_on_the_guest": 0}, "lowest_empty_orbital": {"eV": 5.47, "percent_on_the_guest": 1}}, "-1": {"is_settled": false, "nearest_atoms_Å": {"N": [2.36, 2.37, 2.53, 2.56, 2.61, 2.63, 2.77], "Si": [2.76, 2.81, 2.88]}, "largest_move_of_a_host_atom_Å": 0.79, "the_cell's_moment_μB": 0, "highest_filled_orbital": {"eV": 2.2, "percent_on_the_guest": 0}, "lowest_empty_orbital": {"eV": 5.57, "percent_on_the_guest": 0}}}}, "HSE06": {"moments_and_shares": "Hirshfeld's and Voronoi's, in our DFT code", "by_charge": {"+1": {"no_atom_moved_in_this_functional": true, "nearest_atoms_Å": {"N": [2.36, 2.56, 2.56, 2.56, 2.64, 2.64, 2.64], "Si": [2.86, 2.86, 2.86]}, "largest_move_of_a_host_atom_Å": 0.06, "the_cell's_moment_μB": 0, "highest_filled_orbital": {"eV": -0.15, "percent_on_the_guest": 0}, "lowest_empty_orbital": {"eV": 6.28, "percent_on_the_guest": 1}}, "-1": {"is_settled": false, "nearest_atoms_Å": {"N": [2.36, 2.38, 2.54, 2.55, 2.62, 2.63, 2.77], "Si": [2.77, 2.8, 2.88]}, "largest_move_of_a_host_atom_Å": 0.81, "the_cell's_moment_μB": 0, "highest_filled_orbital": {"eV": 2.24, "percent_on_the_guest": 1}, "lowest_empty_orbital": {"eV": 6.36, "percent_on_the_guest": 0}}}}, "DD-RSH-CAM": {"moments_and_shares": "Hirshfeld's and Voronoi's, in our DFT code", "by_charge": {"+1": {"nearest_atoms_Å": {"N": [2.36, 2.57, 2.57, 2.57, 2.65, 2.65, 2.65], "Si": [2.86, 2.86, 2.86]}, "largest_move_of_a_host_atom_Å": 0.05, "the_cell's_moment_μB": 0, "highest_filled_orbital": {"eV": -0.14, "percent_on_the_guest": 0}, "lowest_empty_orbital": {"eV": 7.41, "percent_on_the_guest": 1}}, "-1": {"is_settled": false, "nearest_atoms_Å": {"N": [2.36, 2.38, 2.54, 2.54, 2.62, 2.64, 2.78], "Si": [2.77, 2.8, 2.87]}, "largest_move_of_a_host_atom_Å": 0.83, "the_cell's_moment_μB": 0, "highest_filled_orbital": {"eV": 2.42, "percent_on_the_guest": 1}, "lowest_empty_orbital": {"eV": 7.48, "percent_on_the_guest": 0}}}}}, "structure": {"host": {"relaxed_in": "r²SCAN", "relaxed_by": "our DFT code", "cell": {"a": 7.753, "c": 5.62}, "sites": [["Si", "6c", 0.082, 0.5124, 0], ["Si", "6c", 0.0863, 0.8328, 0.2922], ["N", "2a", 0, 0, 0.2929], ["N", "2b", "1/3", "2/3", 0.9444], ["N", "6c", 0.0034, 0.6852, 0.0387], ["N", "6c", 0.0456, 0.3902, 0.2727]], "starting_structure": "a calculated one from the Materials Project"}, "defect_in_r²SCAN": {"supercell_vectors_Å": [[3.876, -6.714, 5.62], [-7.753, 0.0, 5.62], [-3.876, -6.714, -5.62]], "the_16_nearest_atoms_from_the_guest_by_charge_Å": {"+1": [["N", 0.0, 0.0, 2.35], ["N", -1.14, -1.83, -1.38], ["N", 2.15, -0.08, -1.38], ["N", -1.01, 1.9, -1.38], ["N", 1.39, 2.24, 0.1], ["N", 1.24, -2.32, 0.1], ["N", -2.63, 0.09, 0.1], ["Si", -0.23, 2.84, -0.13], ["Si", 2.58, -1.22, -0.13], ["Si", -2.35, -1.62, -0.13], ["N", 2.71, -0.38, 1.4], ["N", -1.69, -2.16, 1.4], ["N", -1.02, 2.54, 1.4], ["Si", -2.58, 1.11, -1.3], ["Si", 0.32, -2.79, -1.3], ["Si", 2.25, 1.67, -1.3]], "-1, not settled": [["N", -0.09, 0.01, 2.36], ["N", -1.21, 1.6, -1.27], ["N", 2.11, 0.08, -1.39], ["N", 1.31, -2.19, 0.1], ["N", -1.11, -1.92, -1.38], ["N", 1.11, 2.39, 0.01], ["Si", 2.44, 1.28, -0.16], ["N", -2.77, -0.14, 0.12], ["Si", -0.24, -2.79, -0.11], ["Si", -2.42, 1.55, -0.09], ["Si", 2.15, -1.68, -1.24], ["N", 2.64, 0.43, 1.39], ["N", -1.1, -2.54, 1.42], ["Si", 1.5, 0.68, 2.68], ["N", -1.81, 2.16, 1.44], ["Si", -2.66, -1.14, -1.29]]}}}, "notes": {"on all the methods": ["Charges from +1 to −1 were calculated, in a supercell of 84 atoms whose images lie 9.6 Å apart. There, at one mean-value k-point, away from Γ, VASP relaxed 43 defect structures with PBEsol, and then, with r²SCAN, the best at each charge that the defect held. A relaxation stops, often at its first step in the second functional, once it is predicted to gain under 4 meV more in the first or 8 meV in the second (16 after its first step), and that gain is counted. One that runs out of steps may have up to 50 meV left. The size correction (after Kumagai and Oba) uses a static permittivity of 7.6 to 7.8 by axis. Of the structures in PBEsol, 28 began from random places, at charges of +1, 0 and −1, and three of these came to no usable end. Where PBEsol left other forms near the best there, the lowest few were relaxed in r²SCAN too. That stage found no clearly lower state that is counted.", "At a charge of −1 the defect has more electrons than its kind usually holds. The extra electrons may be trapped on the host's atoms beside it, and no run shows whether they would be lower if trapped far away.", "Only its likeliest places and some random ones were calculated, so a lower one may have been missed.", "A guest that takes a host atom's site, and leaves that atom between the others, can count as this defect too, but the search often misses such forms. The values aren't compared with those of the two as separate defects, which may cost less.", "Only the nearest neighbours are listed, so longer bonds may be left out.", "Every value leaves out spin–orbit coupling, which in r²SCAN hardly changes the host's gap.", "The host was relaxed with its symmetry kept. On a coarser k-mesh that both codes took, VASP's gap with the supercell's PAW files differs from our DFT code's in HSE06 by +0.006 eV (+0.1%), and in DD-RSH-CAM by +0.043 eV (+0.6%). The conduction-band bottom is set by our DFT code's gap, so depths below it from VASP's cells would change by as much against VASP's own.", "DD-RSH-CAM's share of exact exchange comes from the electronic permittivity in r²SCAN, and wasn't made self-consistent. Fitted to the screening in the random-phase approximation on r²SCAN's bands, its inverse range is 1.46 Å⁻¹.", "The search can still miss a lower structure. In 91 settled defects of a random sample, twelve further random starting structures at each charge that they held lowered the least energy at some Fermi level by over 0.1 eV in 11, in r²SCAN's first supercell. The median of those falls was 0.4 eV (17% of the gap), and the largest 1.9 eV. Counting unstable charges too, 27 of 424 states fell by over 0.1 eV. This record's values include no such further random structures.", "To scale any error here, 0.1 eV is 1.6% of this crystal's gap in HSE06. The tests and other runs of ours that the methods' notes cite mostly used earlier builds of the programs."], "on r²SCAN": ["Aligned by the mean electrostatic potential, HSE06's valence-band top lies 0.71 eV below r²SCAN's, and its conduction-band bottom 0.09 eV above r²SCAN's, whose gap is 5.33 eV with the supercell's settings. Unless it is said below, a deep level stays put while those edges move, so its depth changes by that edge's shift.", "With r²SCAN, VASP also relaxed the states that are stable or nearly so in a larger supercell, of 168 atoms whose images lie 13.4 Å apart, and corrected them likewise. That changed their energies by 0.00 eV at +1 and +0.17 eV at −1. The results include those changes, while the structures are the first cell's. Any other charge takes the change of the nearest one that was repeated. Counting from the valence-band top, the first cell alone gave (+1/−1) unsettled at 5.15 eV.", "At a charge of +1, it has 7 N at 2.35 to 2.64 Å and 3 Si at 2.86 Å. At a charge of −1, it has 7 N at 2.36 to 2.77 Å and 3 Si at 2.76 to 2.88 Å, and one Si atom has moved 0.8 Å away from it.", "From its element at 0 K, whatever else that would form, it costs 0.59 eV less.", "These further numbers aren't settled. A state at a charge of 0 isn't counted, since a carrier might trap itself more deeply. If it is counted, then by r²SCAN's own states, at +1, 0 and −1, the metastable (+1/0) lies 0.43 eV below the conduction-band bottom. At a charge of 0 the search for a trapped electron found one that is bound by 0.82 eV, but only 24% of it lies on its leading atom. The distortion that traps the electron costs 1.75 eV, so that its light would peak at 3.57 eV.", "A charge more negative than 0 would be unusual for this defect, and isn't counted. Whether a charge more negative than +1 is stable isn't known, since that turns on an energy that this method can't give.", "These numbers aren't settled, and are only for information. With the Fermi level at the valence-band top, the formation energy came out at 7.69 eV at a charge of −1. Counted from the valence-band top, the runs put the level (+1/−1) at 5.24 eV.", "N₂ is taken as no richer than at 1000 K and 1 bar, and all else is at 0 K. With the Fermi level less than 2.79 eV above the valence-band top its energy is below zero, so it would form until it had pushed the Fermi level back.", "HSE06 often makes so wide a gap too narrow, by a few tenths of an eV or, in the widest, by over 2 eV, so levels may lie further from one edge or both than is given, and one just inside the true gap may be missed. The edges' error also passes into the formation energies of charged states, and of those with a shallow or localised carrier.", "The chemical potentials rest on energies at 0 K in r²SCAN, by our DFT code, of the elements, the host and any competing phases, each relaxed within its symmetry and searched for lower magnetic states in small cells. Those phases were picked from lists of known and predicted crystals by earlier calculations and learned potentials' estimates, so one may have been missed. Unmeasured cells that seem to be only the host with a little of the guest weren't counted."], "on HSE06": ["Our DFT code then relaxed the perfect cell and three of the defect's structures in HSE06, on the same lattice. The perfect cell's atoms moved by up to 0.01 Å, which gained 0.01 eV, and the defect's structures were given the same moves beforehand. The valence-band top and the gap of 6.13 eV are HSE06's by our DFT code for the crystal's own cell, whose atoms were relaxed likewise, but on a k-mesh and with its symmetry kept. That hardly changed the gap.", "The study in r²SCAN has these doubts. A charge more negative than 0 would be unusual for this defect, and isn't counted. Whether a charge more negative than +1 is stable isn't known, since that turns on an energy that this method can't give. The hybrid started only from its structures, so a level beside a charge of −1 isn't settled here either.", "At each structure's end our DFT code searched for a lower electronic state, with the net spin free. The atoms were held in that search, so it can miss a state that is lower only once they have moved. For the states that count it found none more than 0.03 eV lower.", "With r²SCAN, VASP also relaxed the states that are stable or nearly so in a larger supercell, of 168 atoms whose images lie 13.4 Å apart, and corrected them likewise. That changed their energies by 0.00 eV at +1 and +0.17 eV at −1. HSE06 wasn't run in that cell, and its energies at those charges are given the same changes. Any other charge takes the change of the nearest one that was repeated.", "As the Fermi level rises through the gap, the defect's charge seems to go from +1 to −1. (+1/−1) isn't settled: at a charge of 0, the search for a trapped electron found, as its lowest, one that has at most a quarter of its orbital on any one atom, and whose depth this method can't give. Such a carrier can still be a small polaron that one atom shares with its neighbours. By r²SCAN or r²SCAN+rVV10, with the self-interaction taken out, most that we examined had over two thirds of their orbital on seven atoms. Whatever that state's energy, the charges +1 and −1 cross 5.13 eV above the valence-band top and 1.00 eV below the conduction-band bottom, so the donor level is at least that deep. The charge of −1 may not be stable at all, since the state at a charge of 0 may lie lower.", "Counting from the valence-band top, the study from r²SCAN's energies, in the same gap, has (+1/−1) unsettled at 5.24 eV. Not all of that study's levels are settled.", "At a charge of +1, it has 7 N at 2.36 to 2.64 Å and 3 Si at 2.86 Å. At a charge of −1, it has 7 N at 2.36 to 2.77 Å and 2 Si at 2.77 to 2.80 Å, and one Si atom has moved 0.8 Å away from it.", "The defect's own relaxation in HSE06 gained 0.00 eV at +1 and 0.01 eV at −1.", "These further numbers aren't settled. A state at a charge of 0 isn't counted, since a carrier is held only weakly or loosely, and a distortion that wasn't calculated might trap it. If it is counted, then by HSE06's own states, at +1, 0 and −1, the metastable (+1/0) lies 0.43 eV below the conduction-band bottom, and the uncounted state at a charge of 0 misses being stable by 0.57 eV.", "HSE06 often makes so wide a gap too narrow, by a few tenths of an eV or, in the widest, by over 2 eV, so levels may lie further from one edge or both than is given, and one just inside the true gap may be missed."], "on DD-RSH-CAM": ["Our DFT code then relaxed the perfect cell and three of the defect's structures in DD-RSH-CAM, on the same lattice. The perfect cell's atoms moved by up to 0.02 Å, which gained 0.04 eV, and the defect's structures were given the same moves beforehand. The valence-band top and the gap of 7.26 eV are DD-RSH-CAM's by our DFT code for the crystal's own cell, whose atoms were relaxed likewise, but on a k-mesh and with its symmetry kept. That widened the gap by 0.02 eV. DD-RSH-CAM's share of exact exchange falls from 100% at short range to 25% at long range, which is the inverse of the crystal's electronic permittivity, and is half way between at 0.3 Å.", "The study in r²SCAN has these doubts. A charge more negative than 0 would be unusual for this defect, and isn't counted. Whether a charge more negative than +1 is stable isn't known, since that turns on an energy that this method can't give. The hybrid started only from its structures, so a level beside a charge of −1 isn't settled here either.", "At each structure's end our DFT code searched for a lower electronic state, with the net spin free. The atoms were held in that search, so it can miss a state that is lower only once they have moved. For the states that count it found none more than 0.03 eV lower.", "With r²SCAN, VASP also relaxed the states that are stable or nearly so in a larger supercell, of 168 atoms whose images lie 13.4 Å apart, and corrected them likewise. That changed their energies by 0.00 eV at +1 and +0.17 eV at −1. DD-RSH-CAM wasn't run in that cell, and its energies at those charges are given the same changes. Any other charge takes the change of the nearest one that was repeated.", "As the Fermi level rises through the gap, the defect's charge seems to go from +1 to −1. (+1/−1) isn't settled: at a charge of 0, the search for a trapped electron found, as its lowest, one that has at most a quarter of its orbital on any one atom, and whose depth this method can't give. Such a carrier can still be a small polaron that one atom shares with its neighbours. By r²SCAN or r²SCAN+rVV10, with the self-interaction taken out, most that we examined had over two thirds of their orbital on seven atoms. Whatever that state's energy, the charges +1 and −1 cross 5.85 eV above the valence-band top and 1.41 eV below the conduction-band bottom, so the donor level is at least that deep. The charge of −1 may not be stable at all, since the state at a charge of 0 may lie lower.", "Counting from the valence-band top, the study from r²SCAN's energies, in HSE06's gap of 6.1 eV, has (+1/−1) unsettled at 5.24 eV. Not all of that study's levels are settled.", "At a charge of +1, it has 7 N at 2.36 to 2.65 Å and 3 Si at 2.86 Å. At a charge of −1, it has 7 N at 2.36 to 2.78 Å and 3 Si at 2.77 to 2.87 Å, and one Si atom has moved 0.8 Å away from it.", "The defect's own relaxation in DD-RSH-CAM gained 0.01 eV at +1 and 0.03 eV at −1.", "These further numbers aren't settled. A state at a charge of 0 isn't counted, since a carrier is held only weakly or loosely, and a distortion that wasn't calculated might trap it. If it is counted, then by DD-RSH-CAM's own states, at +1, 0 and −1, the metastable (+1/0) lies 0.82 eV below the conduction-band bottom, and the uncounted state at a charge of 0 misses being stable by 0.59 eV."]}, "run_times": ["HSE06 single point, with a search for lower states, in our DFT code (84 atoms): 182 s on 8 vCPUs (AMD EPYC).", "HSE06 relaxation, with a search for lower states, in our DFT code, 4 runs (84 to 85 atoms): 106 to 793 s each on 8 vCPUs (AMD EPYC, Intel Xeon).", "HSE06 band edges of the host in our DFT code (28 atoms): 16 s on 16 vCPUs (AMD EPYC).", "HSE06 relaxation of the host's own cell in our DFT code (28 atoms): 45 s on 8 vCPUs (AMD EPYC).", "HSE06 band edges of the host in our DFT code (28 atoms): 135 s on 8 vCPUs (Intel Xeon).", "DD-RSH-CAM single point, with a search for lower states, in our DFT code (84 atoms): 237 s on 8 vCPUs (AMD EPYC).", "DD-RSH-CAM relaxation, with a search for lower states, in our DFT code, 4 runs (84 to 85 atoms): 117 to 798 s each on 8 vCPUs (AMD EPYC, Intel Xeon).", "DD-RSH-CAM band edges of the host in our DFT code (28 atoms): 34 s on 16 vCPUs (AMD EPYC).", "DD-RSH-CAM relaxation of the host's own cell in our DFT code (28 atoms): 90 s on 8 vCPUs (AMD EPYC).", "DD-RSH-CAM band edges of the host in our DFT code (28 atoms): 92 s on 8 vCPUs (AMD EPYC).", "HSE06 single point of a reference in our DFT code (1 atoms): 16 s on 8 vCPUs (AMD EPYC).", "r²SCAN single point, with a search for lower states, in our DFT code, 3 runs (84 to 85 atoms): 33 to 66 s each on 8 vCPUs (AMD EPYC, Intel Xeon).", "r²SCAN single point of a reference in our DFT code (1 atoms): 2 s on 8 vCPUs (AMD EPYC)."]}